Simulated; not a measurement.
{"material": "Ta on AlGaN₂(000-1)", "family": "contacts to nitride semiconductors", "design": {"semiconductor": "AlGaN2", "face": "(000-1)", "contact": "Ta"}, "name": "Ta on AlGaN₂(000-1)", "semiconductor": "AlGaN2", "semiconductor_face": "(000-1)", "contact": "Ta", "contact_structure": "bcc", "contact_space_group": "Im-3m", "spin": "none, so any magnetic order is left out", "terminating_element": null, "segregated_element": null, "method": "Periodic cells of alternating semiconductor and contact, each with two interfaces and its own orientation of the contact, which takes the strain. The learned potential PET-MAD chose each cell's endings and arrangement. Our DFT code then relaxed all but the semiconductor's middle in r²SCAN (PAW, 480 eV). A barrier joins r²SCAN's Fermi level to the bulk's HSE06 band edges through the electrostatic potential in that middle, with spin–orbit coupling in the valence edge. It is the named face's, and the interface energy is the mean of that face's and the opposite one's. The interface energy is against the bulk semiconductor and the strained contact, whose strain energy is the learned potential's, at the chemical potentials given, which are in the middle of any range that is left free, and against the pure element for any added atoms. That with no reservoir has each cell at the potentials that favour it least, of those that the two crystals allow with the difference between the two mixed elements held as given. A relaxation has settled once its forces are under 0.12 eV/Å and the next step promises under 0.03 eV, or once they are under 0.35 eV/Å and two steps have gained under 0.03 eV.", "check_against_measurements": {"summary": "This method failed its comparison with measurements on such contacts. Against published electron barriers of 13 contacts on GaN and AlN, it was 1.16 eV off (root mean square), though studies of n-type and p-type layers differ by more than that among themselves. Within one study, the difference between two contacts was 1.00 eV off, which is worse than the 0.42 eV of predicting none. AlGaN₂, BN, most compounds and interface energies are unchecked. That comparison came before the search was made to favour stoichiometric faces, and a rerun of most of its cases was still worse than predicting none. The calculated gaps of GaN and AlN are 3.15 and 5.61 eV, against a measured 3.43 (Liu et al., MRS Proceedings) and 6.02 (Physical Review B 82, 075208, 2010). So these values are this method's, and aren't known to be a real contact's.", "properties": {}}, "notes": ["across this face the ordered alloy is a stack of pure planes, and each face is tried with only three of its four endings, so which parent compound's layer the contact meets, and a surplus of up to a plane, needn't be a preference", "on this polar face the barrier is rough, as the potential's slope in the semiconductor's middle is followed in a straight line to the face", "every interface is clean and at 0 K; the search lets the outer 3 to 4 Å of each crystal mix, which for a reactive metal can take up most or all of the contact, as that may be only 11 Å thick", "the search is short and can miss the lowest arrangement, and the barriers have no image lowering or band bending", "the k-mesh is shifted to leave out the zone's centre, so states at a band's very edge aren't sampled; a negative barrier means that the Fermi level lies in the band, and its size is rough", "VASP supplied the band edges' small steps from the k-mesh to the true extrema, and the spin–orbit shift", "the two mixed elements' chemical potentials differ as the energies of formation of AlN and GaN do, or as nearly as the contact allows", "in choosing the cells, any more or less N than a stoichiometric face has was priced at whichever end of the semiconductor's range of chemical potentials favours it least", "AlGaN₂ is an ordered crystal, which stands for the alloy with equal parts", "the search could add or remove outer atoms, so the element that meets the contact needn't be the one that usually ends this face"], "caution": "Some of these results are doubtful; see the notes after them.", "electron_barrier_eV": 1.44, "hole_barrier_eV": 2.75, "hse06_band_gap_eV": 4.18, "interface_energy_J_per_m2": -0.07, "interface_energy_with_no_reservoir_J_per_m2": 0.61, "values_are": "means over the cells", "cells_without_a_result": 0, "barrier_standard_error_eV": 0.16, "barrier_standard_error_is": "from these cells' scatter", "chemical_potentials_against_the_elements_eV": {"Al": -2.6, "Ga": -0.65, "N": -0.65, "Ta": 0.0}, "cells": [{"contact_face": "(110)", "contact_strains_percent": [1.3, -2.6], "area_angstrom2": 68.5, "formula": "Al32Ga32N73Ta53", "electron_barrier_eV": 1.53, "hole_barrier_eV": 2.66, "interface_energy_J_per_m2": -0.03, "rough_electron_barrier_at_the_opposite_face_eV": 0.32, "k_mesh": [6, 2, 1], "largest_force_eV_per_angstrom": 0.085, "relaxation_settled": true, "thickest_mixed_layer_angstrom": 1.1, "contact_atoms": 53, "contact_atoms_over_3.6_angstrom_from_the_semiconductors": 32, "structure_from_the_learned_potential": {"lattice_angstrom": [[4.718, 2.724, 0.0], [-6.291, 10.896, 0.0], [-0.184, 0.912, 35.491]], "species": ["Ta", "Ta", "Ta", "Ta", "Ta", "Ta", "Ta", "Ta", "Ta", "Ta", "Ta", "Ta", "Ta", "Ta", "Ta", "Ta", "Ta", "N", "N", "N", "N", "N", "N", "N", "N", "Ta", "Ga", "Ga", "Ga", "Ga", "Ga", "N", "N", "N", "N", "N", "N", "N", "N", "Ga", "Ga", "Ga", "Al", "Al", "Al", "Al", "Al", "Al", "Al", "Al", "N", "N", "N", "N", "N", "N", "N", "N", "Ga", "Ga", "Ga", "Ga", "Ga", "Ga", "Ga", "Ga", "N", "N", "N", "N", "N", "N", "N", "N", "Al", "Al", "Al", "Al", "Al", "Al", "Al", "Al", "N", "N", "N", "N", "N", "N", "N", "N", "Ga", "Ga", "Ga", "Ga", "Ga", "Ga", "Ga", "Ga", "N", "N", "N", "N", "N", "N", "N", "N", "Al", "Al", "Al", "Al", "Al", "Al", "Al", "Al", "N", "N", "N", "N", "N", "N", "N", "N", "Ga", "Ga", "Ga", "Ga", "Ga", "Ga", "Ga", "Ga", "N", "N", "N", "N", "N", "N", "N", "N", "Al", "Al", "Al", "Al", "Al", "Al", "Al", "Al", "N", "N", "N", "N", "N", "N", "N", "N", "Ta", "Ta", "Ta", "Ta", "Ta", "Ta", "Ta", "Ta", "N", "Ta", "Ta", "Ta", "Ta", "Ta", "Ta", "Ta", "Ta", "Ta", "Ta", "Ta", "Ta", "Ta", "Ta", "Ta", "Ta", "Ta", "Ta", "Ta", "Ta", "Ta", "Ta", "Ta", "Ta", "Ta", "Ta", "Ta"], "cartesian_positions_angstrom": [[-1.242, 5.973, -13.543], [0.186, 8.365, -13.538], [-3.115, 8.075, -13.483], [2.183, 6.29, -13.464], [0.861, 3.93, -13.473], [-1.615, 10.523, -13.415], [-4.862, 10.27, -13.389], [-0.474, 1.549, -13.381], [2.877, 1.824, -13.376], [-1.564, 8.206, -11.153], [0.142, 5.428, -11.14], [-2.98, 5.52, -11.127], [0.009, 10.856, -11.017], [-3.172, 10.844, -11.006], [-1.613, 13.526, -11.009], [1.578, 2.628, -10.989], [-1.521, 2.696, -10.905], [-1.561, 6.343, -9.889], [0.046, 9.158, -9.866], [-3.108, 9.046, -9.963], [0.016, 3.66, -9.952], [1.699, 6.328, -9.815], [-1.589, 11.756, -9.929], [1.519, 0.869, -9.93], [3.097, 3.602, -9.924], [0.057, 7.279, -9.215], [-3.143, 9.143, -8.054], [0.058, 3.604, -8.034], [-1.596, 11.861, -8.007], [3.18, 3.576, -7.991], [-4.712, 11.806, -7.985], [-1.592, 8.16, -7.337], [-0.024, 5.437, -7.324], [1.424, 8.092, -7.28], [-3.123, 10.915, -7.314], [1.598, 2.73, -7.305], [-6.269, 10.906, -7.299], [-4.707, 8.333, -7.24], [-1.423, 2.646, -7.227], [-1.761, 6.249, -7.814], [-0.085, 9.327, -7.763], [1.742, 6.164, -7.716], [-0.002, 10.957, -5.337], [-3.139, 10.912, -5.399], [1.528, 8.15, -5.335], [-1.592, 8.178, -5.38], [3.202, 5.411, -5.327], [-0.009, 5.427, -5.372], [0.012, 0.002, -5.391], [1.592, 2.718, -5.393], [-1.58, 11.815, -4.816], [-4.713, 11.804, -4.835], [-0.019, 9.097, -4.85], [-3.134, 9.093, -4.822], [1.579, 6.332, -4.854], [-1.593, 6.346, -4.869], [3.156, 3.616, -4.814], [0.02, 3.634, -4.818], [-1.573, 11.804, -2.846], [-4.718, 11.804, -2.846], [0.0, 9.08, -2.846], [-3.145, 9.08, -2.846], [1.573, 6.356, -2.846], [-1.573, 6.356, -2.846], [3.145, 3.632, -2.846], [0.0, 3.632, -2.846], [0.0, 10.896, -2.178], [-3.145, 10.896, -2.178], [1.573, 8.172, -2.178], [-1.573, 8.172, -2.178], [3.145, 5.448, -2.178], [0.0, 5.448, -2.178], [0.0, 0.0, -2.178], [1.573, 2.724, -2.178], [0.0, 10.896, -0.286], [-3.145, 10.896, -0.286], [1.573, 8.172, -0.286], [-1.573, 8.172, -0.286], [3.145, 5.448, -0.286], [0.0, 5.448, -0.286], [0.0, 0.0, -0.286], [1.573, 2.724, -0.286], [-1.573, 11.804, 0.286], [-4.718, 11.804, 0.286], [0.0, 9.08, 0.286], [-3.145, 9.08, 0.286], [1.573, 6.356, 0.286], [-1.573, 6.356, 0.286], [3.145, 3.632, 0.286], [0.0, 3.632, 0.286], [-1.573, 11.804, 2.252], [-4.718, 11.804, 2.252], [0.0, 9.08, 2.252], [-3.145, 9.08, 2.252], [1.573, 6.356, 2.252], [-1.573, 6.356, 2.252], [3.145, 3.632, 2.252], [0.0, 3.632, 2.252], [0.0, 10.896, 2.919], [-3.145, 10.896, 2.919], [1.573, 8.172, 2.919], [-1.573, 8.172, 2.919], [3.145, 5.448, 2.919], [0.0, 5.448, 2.919], [0.0, 0.0, 2.919], [1.573, 2.724, 2.919], [0.002, 10.896, 4.801], [-3.148, 10.897, 4.799], [1.579, 8.172, 4.804], [-1.567, 8.172, 4.802], [3.147, 5.449, 4.804], [0.005, 5.446, 4.808], [-0.004, 0.002, 4.802], [1.569, 2.725, 4.805], [-1.577, 11.805, 5.382], [-4.725, 11.805, 5.394], [0.008, 9.077, 5.389], [-3.142, 9.08, 5.382], [1.578, 6.355, 5.404], [-1.566, 6.354, 5.395], [3.138, 3.635, 5.4], [-0.004, 3.63, 5.411], [-1.588, 11.805, 7.322], [-3.139, 9.083, 7.323], [3.126, 3.637, 7.346], [1.593, 6.359, 7.353], [-1.555, 6.36, 7.341], [0.018, 9.078, 7.334], [1.554, 0.908, 7.341], [-0.006, 3.627, 7.366], [-4.723, 8.181, 7.986], [4.692, 2.722, 8.02], [-1.562, 8.178, 8.014], [-3.161, 10.897, 8.011], [0.02, 5.452, 8.041], [-3.122, 5.451, 8.043], [1.565, 2.719, 8.054], [3.145, 5.438, 8.084], [-4.725, 8.192, 9.844], [4.652, 2.699, 9.882], [0.05, 5.48, 9.902], [-3.179, 10.887, 9.878], [-1.536, 8.2, 9.884], [-3.089, 5.488, 9.916], [1.546, 2.698, 9.925], [3.139, 5.424, 9.973], [-3.148, 9.071, 10.423], [0.037, 9.125, 10.428], [-1.596, 11.779, 10.44], [-4.789, 11.757, 10.458], [-1.494, 6.395, 10.496], [0.001, 3.647, 10.525], [1.611, 6.391, 10.578], [3.112, 3.595, 10.584], [-3.137, 9.086, 12.477], [0.058, 9.197, 12.486], [-4.797, 11.522, 12.516], [-1.686, 11.632, 12.509], [-1.387, 6.63, 12.576], [0.092, 3.745, 12.592], [1.763, 6.883, 12.625], [2.894, 3.058, 12.637], [0.314, 5.596, 13.462], [2.227, 4.927, 14.731], [-4.796, 8.891, 14.958], [-1.556, 9.185, 14.964], [-3.011, 6.759, 14.954], [-3.362, 11.323, 14.976], [-1.072, 4.652, 14.997], [0.977, 2.471, 14.974], [4.344, 2.821, 15.006], [0.286, 7.11, 15.085], [-3.211, 9.042, 17.315], [0.094, 9.317, 17.31], [-1.33, 6.88, 17.323], [-5.093, 11.19, 17.329], [-1.783, 11.475, 17.323], [-0.773, 2.384, 17.273], [2.592, 2.699, 17.318], [2.015, 7.187, 17.335], [0.657, 4.769, 17.304], [-4.885, 8.896, 19.685], [-1.588, 9.178, 19.668], [-2.992, 6.743, 19.658], [4.257, 2.853, 19.708], [-3.45, 11.328, 19.71], [2.342, 4.947, 19.694], [0.939, 2.547, 19.705], [0.356, 7.036, 19.662], [-1.016, 4.628, 19.673]]}, "structure_relaxed_in_r2scan": {"lattice_angstrom": [[4.718, 2.724, 0.0], [-6.291, 10.896, 0.0], [-0.172, 0.971, 35.444]], "species": ["Ta", "Ta", "Ta", "Ta", "Ta", "Ta", "Ta", "Ta", "Ta", "Ta", "Ta", "Ta", "Ta", "Ta", "Ta", "Ta", "Ta", "N", "N", "N", "N", "N", "N", "N", "N", "Ta", "Ga", "Ga", "Ga", "Ga", "Ga", "N", "N", "N", "N", "N", "N", "N", "N", "Ga", "Ga", "Ga", "Al", "Al", "Al", "Al", "Al", "Al", "Al", "Al", "N", "N", "N", "N", "N", "N", "N", "N", "Ga", "Ga", "Ga", "Ga", "Ga", "Ga", "Ga", "Ga", "N", "N", "N", "N", "N", "N", "N", "N", "Al", "Al", "Al", "Al", "Al", "Al", "Al", "Al", "N", "N", "N", "N", "N", "N", "N", "N", "Ga", "Ga", "Ga", "Ga", "Ga", "Ga", "Ga", "Ga", "N", "N", "N", "N", "N", "N", "N", "N", "Al", "Al", "Al", "Al", "Al", "Al", "Al", "Al", "N", "N", "N", "N", "N", "N", "N", "N", "Ga", "Ga", "Ga", "Ga", "Ga", "Ga", "Ga", "Ga", "N", "N", "N", "N", "N", "N", "N", "N", "Al", "Al", "Al", "Al", "Al", "Al", "Al", "Al", "N", "N", "N", "N", "N", "N", "N", "N", "Ta", "Ta", "Ta", "Ta", "Ta", "Ta", "Ta", "Ta", "N", "Ta", "Ta", "Ta", "Ta", "Ta", "Ta", "Ta", "Ta", "Ta", "Ta", "Ta", "Ta", "Ta", "Ta", "Ta", "Ta", "Ta", "Ta", "Ta", "Ta", "Ta", "Ta", "Ta", "Ta", "Ta", "Ta", "Ta"], "cartesian_positions_angstrom": [[-1.259, 5.949, -13.554], [0.166, 8.345, -13.51], [-3.111, 8.069, -13.472], [2.184, 6.285, -13.487], [0.853, 3.919, -13.45], [-1.617, 10.508, -13.453], [-4.856, 10.264, -13.423], [-0.483, 1.511, -13.384], [2.877, 1.799, -13.395], [-1.591, 8.214, -11.127], [0.141, 5.409, -11.132], [-3.0, 5.527, -11.124], [-0.024, 10.828, -11.062], [-3.205, 10.818, -11.044], [-1.624, 13.483, -11.03], [1.564, 2.594, -11.022], [-1.522, 2.649, -10.972], [-1.567, 6.34, -9.892], [0.036, 9.175, -9.83], [-3.14, 9.04, -9.951], [0.014, 3.655, -9.956], [1.695, 6.324, -9.824], [-1.622, 11.733, -9.92], [1.501, 0.837, -9.924], [3.096, 3.6, -9.924], [0.05, 7.282, -9.172], [-3.147, 9.156, -8.059], [0.062, 3.601, -8.053], [-1.604, 11.869, -8.023], [3.184, 3.571, -8.013], [-4.715, 11.806, -8.006], [-1.582, 8.155, -7.338], [-0.021, 5.448, -7.332], [1.413, 8.081, -7.278], [-3.126, 10.922, -7.291], [1.6, 2.731, -7.293], [-6.27, 10.91, -7.281], [-4.712, 8.347, -7.217], [-1.416, 2.642, -7.215], [-1.786, 6.235, -7.85], [-0.094, 9.362, -7.81], [1.768, 6.14, -7.788], [-0.003, 10.956, -5.341], [-3.141, 10.914, -5.404], [1.528, 8.15, -5.354], [-1.59, 8.176, -5.402], [3.196, 5.415, -5.337], [-0.007, 5.432, -5.398], [0.01, 0.004, -5.398], [1.589, 2.72, -5.403], [-1.58, 11.818, -4.795], [-4.714, 11.808, -4.813], [-0.018, 9.096, -4.83], [-3.13, 9.093, -4.807], [1.577, 6.335, -4.831], [-1.593, 6.345, -4.852], [3.154, 3.618, -4.796], [0.018, 3.639, -4.806], [-1.573, 11.804, -2.846], [-4.718, 11.804, -2.846], [0.0, 9.08, -2.846], [-3.145, 9.08, -2.846], [1.573, 6.356, -2.846], [-1.573, 6.356, -2.846], [3.145, 3.632, -2.846], [0.0, 3.632, -2.846], [0.0, 10.896, -2.178], [-3.145, 10.896, -2.178], [1.573, 8.172, -2.178], [-1.573, 8.172, -2.178], [3.145, 5.448, -2.178], [0.0, 5.448, -2.178], [0.0, 0.0, -2.178], [1.573, 2.724, -2.178], [0.0, 10.896, -0.286], [-3.145, 10.896, -0.286], [1.573, 8.172, -0.286], [-1.573, 8.172, -0.286], [3.145, 5.448, -0.286], [0.0, 5.448, -0.286], [0.0, 0.0, -0.286], [1.573, 2.724, -0.286], [-1.573, 11.804, 0.286], [-4.718, 11.804, 0.286], [0.0, 9.08, 0.286], [-3.145, 9.08, 0.286], [1.573, 6.356, 0.286], [-1.573, 6.356, 0.286], [3.145, 3.632, 0.286], [0.0, 3.632, 0.286], [-1.573, 11.804, 2.252], [-4.718, 11.804, 2.252], [0.0, 9.08, 2.252], [-3.145, 9.08, 2.252], [1.573, 6.356, 2.252], [-1.573, 6.356, 2.252], [3.145, 3.632, 2.252], [0.0, 3.632, 2.252], [0.0, 10.896, 2.919], [-3.145, 10.896, 2.919], [1.573, 8.172, 2.919], [-1.573, 8.172, 2.919], [3.145, 5.448, 2.919], [0.0, 5.448, 2.919], [0.0, 0.0, 2.919], [1.573, 2.724, 2.919], [-0.0, 10.895, 4.813], [-3.151, 10.896, 4.812], [1.579, 8.169, 4.816], [-1.568, 8.17, 4.814], [3.146, 5.447, 4.818], [0.004, 5.444, 4.822], [-0.007, 0.001, 4.815], [1.567, 2.724, 4.819], [-1.578, 11.803, 5.372], [-4.726, 11.804, 5.384], [0.007, 9.076, 5.377], [-3.143, 9.079, 5.37], [1.578, 6.354, 5.394], [-1.566, 6.353, 5.386], [3.137, 3.634, 5.389], [-0.005, 3.63, 5.402], [-1.59, 11.802, 7.331], [-3.142, 9.079, 7.329], [3.123, 3.632, 7.357], [1.592, 6.355, 7.364], [-1.554, 6.354, 7.352], [0.019, 9.075, 7.34], [1.552, 0.905, 7.352], [-0.007, 3.622, 7.378], [-4.723, 8.176, 7.963], [4.692, 2.717, 7.996], [-1.563, 8.177, 7.983], [-3.162, 10.891, 7.987], [0.022, 5.448, 8.022], [-3.124, 5.449, 8.018], [1.563, 2.714, 8.03], [3.142, 5.434, 8.059], [-4.735, 8.185, 9.845], [4.645, 2.69, 9.889], [0.044, 5.459, 9.914], [-3.184, 10.88, 9.882], [-1.539, 8.196, 9.875], [-3.095, 5.488, 9.923], [1.538, 2.693, 9.938], [3.148, 5.413, 9.981], [-3.151, 9.058, 10.394], [0.026, 9.119, 10.402], [-1.599, 11.771, 10.412], [-4.792, 11.748, 10.428], [-1.498, 6.398, 10.451], [-0.008, 3.635, 10.488], [1.612, 6.39, 10.555], [3.114, 3.584, 10.554], [-3.133, 9.063, 12.444], [0.11, 9.217, 12.472], [-4.719, 11.469, 12.478], [-1.729, 11.579, 12.486], [-1.385, 6.657, 12.537], [0.17, 3.829, 12.608], [1.78, 6.95, 12.596], [2.872, 3.01, 12.643], [0.349, 5.644, 13.513], [2.187, 4.916, 14.701], [-4.808, 8.896, 14.939], [-1.551, 9.224, 14.94], [-2.977, 6.801, 14.936], [-3.35, 11.334, 14.946], [-1.072, 4.648, 14.94], [0.93, 2.455, 14.914], [4.334, 2.817, 14.946], [0.285, 7.171, 15.05], [-3.208, 9.068, 17.284], [0.108, 9.339, 17.265], [-1.319, 6.901, 17.292], [-5.099, 11.215, 17.281], [-1.773, 11.49, 17.292], [-0.78, 2.386, 17.227], [2.602, 2.716, 17.289], [2.01, 7.184, 17.282], [0.625, 4.767, 17.247], [-4.875, 8.916, 19.62], [-1.58, 9.194, 19.614], [-2.996, 6.728, 19.614], [4.275, 2.883, 19.643], [-3.448, 11.353, 19.628], [2.332, 4.956, 19.614], [0.95, 2.577, 19.64], [0.338, 7.011, 19.585], [-1.037, 4.615, 19.594]]}}, {"contact_face": "(110)", "contact_strains_percent": [2.0, -4.8], "area_angstrom2": 60.0, "formula": "Al28Ga28N64Ta47", "electron_barrier_eV": 1.56, "hole_barrier_eV": 2.62, "interface_energy_J_per_m2": -0.01, "rough_electron_barrier_at_the_opposite_face_eV": 0.24, "k_mesh": [6, 2, 1], "largest_force_eV_per_angstrom": 0.079, "relaxation_settled": true, "thickest_mixed_layer_angstrom": 3.0, "contact_atoms": 47, "contact_atoms_over_3.6_angstrom_from_the_semiconductors": 24, "structure_from_the_learned_potential": {"lattice_angstrom": [[4.718, 2.724, 0.0], [-7.864, 8.172, 0.0], [0.707, 2.632, 35.555]], "species": ["Ta", "Ta", "Ta", "Ta", "Ta", "Ta", "Ta", "Ta", "N", "Ta", "Ta", "Ta", "Ta", "Ta", "Ta", "Ta", "N", "N", "N", "N", "N", "N", "Ta", "Ga", "Ga", "Ga", "N", "N", "N", "N", "Ga", "N", "N", "N", "Ga", "Ga", "Ga", "Al", "Al", "Al", "Al", "Al", "Al", "Al", "N", "N", "N", "N", "N", "N", "N", "Ga", "Ga", "Ga", "Ga", "Ga", "Ga", "Ga", "N", "N", "N", "N", "N", "N", "N", "Al", "Al", "Al", "Al", "Al", "Al", "Al", "N", "N", "N", "N", "N", "N", "N", "Ga", "Ga", "Ga", "Ga", "Ga", "Ga", "Ga", "N", "N", "N", "N", "N", "N", "N", "Al", "Al", "Al", "Al", "Al", "Al", "Al", "N", "N", "N", "N", "N", "N", "N", "Ga", "Ga", "Ga", "Ga", "Ga", "Ga", "Ga", "N", "N", "N", "N", "N", "N", "N", "Al", "Al", "Al", "Al", "Al", "Al", "Al", "N", "N", "N", "N", "N", "N", "N", "Ta", "Ta", "Ta", "Ta", "Ta", "Ta", "Ta", "N", "Ta", "Ta", "Ta", "Ta", "Ta", "Ta", "Ta", "Ta", "Ta", "Ta", "Ta", "Ta", "Ta", "Ta", "Ta", "Ta", "Ta", "Ta", "Ta", "Ta", "Ta", "Ta", "Ta", "Ta"], "cartesian_positions_angstrom": [[-0.934, 6.277, -13.535], [-4.354, 5.879, -13.556], [3.076, 2.033, -13.504], [-2.967, 8.208, -13.485], [-2.196, 3.976, -13.414], [1.297, 4.294, -13.389], [-6.287, 7.886, -13.404], [-0.215, 1.872, -13.377], [3.028, 3.608, -12.096], [-1.52, 8.215, -11.123], [-2.989, 5.529, -11.084], [0.038, 5.306, -11.046], [-3.19, 10.844, -11.002], [1.487, 2.594, -10.989], [-4.688, 8.153, -10.995], [-1.658, 2.596, -10.89], [-3.088, 3.58, -9.804], [-1.579, 6.344, -9.852], [-0.046, 3.564, -9.923], [-4.65, 6.449, -9.834], [-3.077, 9.056, -9.951], [-6.324, 9.003, -9.912], [0.034, 7.286, -9.169], [0.043, 3.592, -8.01], [-3.126, 9.143, -8.047], [1.55, 0.978, -7.994], [-0.033, 5.43, -7.316], [-1.581, 8.154, -7.329], [1.632, 2.779, -7.334], [-3.306, 5.355, -7.266], [3.199, 3.583, -8.259], [-7.838, 8.189, -7.328], [-4.7, 8.351, -7.23], [-1.427, 2.616, -7.237], [-1.771, 6.237, -7.773], [-4.799, 6.62, -7.739], [-2.981, 3.412, -7.708], [-4.719, 8.242, -5.33], [-3.193, 5.419, -5.327], [-1.591, 8.178, -5.373], [-1.514, 2.672, -5.338], [-0.01, 5.424, -5.365], [0.006, 0.016, -5.415], [1.603, 2.742, -5.415], [-6.301, 9.105, -4.828], [-4.737, 6.377, -4.848], [-3.129, 9.096, -4.822], [-3.136, 3.602, -4.852], [-1.596, 6.343, -4.868], [3.16, 3.61, -4.805], [0.018, 3.631, -4.826], [-6.291, 9.08, -2.846], [-4.718, 6.356, -2.846], [-3.145, 9.08, -2.846], [-3.145, 3.632, -2.846], [-1.573, 6.356, -2.846], [3.145, 3.632, -2.846], [0.0, 3.632, -2.846], [-4.718, 8.172, -2.178], [-3.145, 5.448, -2.178], [-1.573, 8.172, -2.178], [-1.573, 2.724, -2.178], [0.0, 5.448, -2.178], [0.0, 0.0, -2.178], [1.573, 2.724, -2.178], [-4.718, 8.172, -0.286], [-3.145, 5.448, -0.286], [-1.573, 8.172, -0.286], [-1.573, 2.724, -0.286], [0.0, 5.448, -0.286], [0.0, 0.0, -0.286], [1.573, 2.724, -0.286], [-6.291, 9.08, 0.286], [-4.718, 6.356, 0.286], [-3.145, 9.08, 0.286], [-3.145, 3.632, 0.286], [-1.573, 6.356, 0.286], [3.145, 3.632, 0.286], [0.0, 3.632, 0.286], [-6.291, 9.08, 2.252], [-4.718, 6.356, 2.252], [-3.145, 9.08, 2.252], [-3.145, 3.632, 2.252], [-1.573, 6.356, 2.252], [3.145, 3.632, 2.252], [0.0, 3.632, 2.252], [-4.718, 8.172, 2.919], [-3.145, 5.448, 2.919], [-1.573, 8.172, 2.919], [-1.573, 2.724, 2.919], [0.0, 5.448, 2.919], [0.0, 0.0, 2.919], [1.573, 2.724, 2.919], [-4.72, 8.174, 4.803], [-3.142, 5.448, 4.804], [-1.573, 8.172, 4.803], [-1.569, 2.723, 4.807], [0.004, 5.448, 4.803], [-0.003, 0.001, 4.803], [1.574, 2.725, 4.803], [-6.297, 9.083, 5.395], [-4.717, 6.356, 5.384], [-3.149, 9.082, 5.39], [-3.141, 3.63, 5.393], [-1.567, 6.354, 5.391], [3.143, 3.631, 5.406], [0.005, 3.631, 5.401], [-4.722, 6.356, 7.327], [1.556, 0.914, 7.34], [0.016, 3.635, 7.348], [-3.134, 3.633, 7.338], [-3.158, 9.083, 7.336], [-1.561, 6.354, 7.338], [3.14, 3.628, 7.358], [-3.144, 5.451, 8.009], [-4.738, 8.174, 8.012], [-1.582, 8.176, 8.006], [-1.556, 2.727, 8.034], [0.018, 5.449, 8.042], [4.712, 2.723, 8.046], [1.572, 2.717, 8.072], [-4.773, 8.16, 9.873], [-1.53, 2.75, 9.895], [-3.128, 5.463, 9.876], [-1.594, 8.177, 9.87], [-3.17, 10.88, 9.917], [0.047, 5.476, 9.918], [1.565, 2.705, 9.958], [-1.556, 6.373, 10.426], [-4.726, 6.347, 10.433], [-3.205, 9.045, 10.446], [-3.076, 3.661, 10.488], [3.143, 3.648, 10.519], [-6.321, 9.053, 10.562], [0.032, 3.654, 10.566], [-1.513, 6.431, 12.481], [-4.802, 6.259, 12.493], [-3.215, 8.856, 12.502], [-3.004, 3.857, 12.57], [3.222, 3.693, 12.59], [0.165, 4.113, 12.617], [-6.534, 8.551, 12.617], [-1.3, 2.834, 13.448], [0.647, 2.216, 14.759], [-3.178, 6.315, 14.961], [0.104, 6.66, 14.984], [-1.746, 8.709, 14.971], [2.057, 4.628, 15.011], [-5.08, 8.358, 14.993], [4.144, 2.515, 15.003], [-1.316, 4.325, 15.099], [2.356, 2.409, 17.295], [-6.838, 8.202, 17.318], [0.41, 4.431, 17.385], [-0.945, 2.039, 17.339], [-1.53, 6.488, 17.362], [-2.931, 4.09, 17.383], [-3.494, 8.555, 17.322], [-4.862, 6.158, 17.338], [0.714, 2.232, 19.718], [4.021, 2.572, 19.719], [-1.213, 4.292, 19.75], [2.102, 4.625, 19.729], [-3.196, 6.318, 19.725], [0.177, 6.675, 19.778], [-5.219, 8.342, 19.688], [-1.85, 8.68, 19.692]]}, "structure_relaxed_in_r2scan": {"lattice_angstrom": [[4.718, 2.724, 0.0], [-7.864, 8.172, 0.0], [0.756, 2.602, 35.526]], "species": ["Ta", "Ta", "Ta", "Ta", "Ta", "Ta", "Ta", "Ta", "N", "Ta", "Ta", "Ta", "Ta", "Ta", "Ta", "Ta", "N", "N", "N", "N", "N", "N", "Ta", "Ga", "Ga", "Ga", "N", "N", "N", "N", "Ga", "N", "N", "N", "Ga", "Ga", "Ga", "Al", "Al", "Al", "Al", "Al", "Al", "Al", "N", "N", "N", "N", "N", "N", "N", "Ga", "Ga", "Ga", "Ga", "Ga", "Ga", "Ga", "N", "N", "N", "N", "N", "N", "N", "Al", "Al", "Al", "Al", "Al", "Al", "Al", "N", "N", "N", "N", "N", "N", "N", "Ga", "Ga", "Ga", "Ga", "Ga", "Ga", "Ga", "N", "N", "N", "N", "N", "N", "N", "Al", "Al", "Al", "Al", "Al", "Al", "Al", "N", "N", "N", "N", "N", "N", "N", "Ga", "Ga", "Ga", "Ga", "Ga", "Ga", "Ga", "N", "N", "N", "N", "N", "N", "N", "Al", "Al", "Al", "Al", "Al", "Al", "Al", "N", "N", "N", "N", "N", "N", "N", "Ta", "Ta", "Ta", "Ta", "Ta", "Ta", "Ta", "N", "Ta", "Ta", "Ta", "Ta", "Ta", "Ta", "Ta", "Ta", "Ta", "Ta", "Ta", "Ta", "Ta", "Ta", "Ta", "Ta", "Ta", "Ta", "Ta", "Ta", "Ta", "Ta", "Ta", "Ta"], "cartesian_positions_angstrom": [[-0.949, 6.323, -13.515], [-4.398, 5.923, -13.539], [3.023, 2.032, -13.523], [-2.992, 8.229, -13.471], [-2.264, 4.016, -13.428], [1.232, 4.287, -13.391], [-6.332, 7.89, -13.421], [-0.29, 1.858, -13.421], [2.983, 3.608, -12.103], [-1.558, 8.228, -11.092], [-2.998, 5.504, -11.076], [0.033, 5.34, -11.057], [-3.218, 10.818, -11.05], [1.435, 2.565, -11.03], [-4.742, 8.129, -11.02], [-1.661, 2.638, -10.976], [-3.078, 3.597, -9.791], [-1.606, 6.344, -9.841], [-0.057, 3.576, -9.932], [-4.674, 6.453, -9.807], [-3.116, 9.043, -9.941], [-6.365, 8.994, -9.914], [0.013, 7.281, -9.124], [0.044, 3.595, -8.03], [-3.129, 9.145, -8.049], [1.539, 0.985, -8.008], [-0.032, 5.447, -7.327], [-1.574, 8.144, -7.327], [1.626, 2.783, -7.32], [-3.321, 5.341, -7.257], [3.208, 3.567, -8.272], [-7.827, 8.182, -7.302], [-4.706, 8.358, -7.213], [-1.412, 2.611, -7.221], [-1.804, 6.218, -7.81], [-4.808, 6.643, -7.782], [-2.952, 3.386, -7.774], [-4.721, 8.238, -5.336], [-3.192, 5.416, -5.341], [-1.59, 8.175, -5.394], [-1.515, 2.677, -5.349], [-0.009, 5.428, -5.392], [0.007, 0.014, -5.419], [1.602, 2.742, -5.426], [-6.3, 9.106, -4.806], [-4.736, 6.374, -4.826], [-3.128, 9.092, -4.805], [-3.138, 3.601, -4.828], [-1.595, 6.343, -4.849], [3.161, 3.613, -4.79], [0.02, 3.637, -4.81], [-6.291, 9.08, -2.846], [-4.718, 6.356, -2.846], [-3.145, 9.08, -2.846], [-3.145, 3.632, -2.846], [-1.573, 6.356, -2.846], [3.145, 3.632, -2.846], [0.0, 3.632, -2.846], [-4.718, 8.172, -2.178], [-3.145, 5.448, -2.178], [-1.573, 8.172, -2.178], [-1.573, 2.724, -2.178], [0.0, 5.448, -2.178], [0.0, 0.0, -2.178], [1.573, 2.724, -2.178], [-4.718, 8.172, -0.286], [-3.145, 5.448, -0.286], [-1.573, 8.172, -0.286], [-1.573, 2.724, -0.286], [0.0, 5.448, -0.286], [0.0, 0.0, -0.286], [1.573, 2.724, -0.286], [-6.291, 9.08, 0.286], [-4.718, 6.356, 0.286], [-3.145, 9.08, 0.286], [-3.145, 3.632, 0.286], [-1.573, 6.356, 0.286], [3.145, 3.632, 0.286], [0.0, 3.632, 0.286], [-6.291, 9.08, 2.252], [-4.718, 6.356, 2.252], [-3.145, 9.08, 2.252], [-3.145, 3.632, 2.252], [-1.573, 6.356, 2.252], [3.145, 3.632, 2.252], [0.0, 3.632, 2.252], [-4.718, 8.172, 2.919], [-3.145, 5.448, 2.919], [-1.573, 8.172, 2.919], [-1.573, 2.724, 2.919], [0.0, 5.448, 2.919], [0.0, 0.0, 2.919], [1.573, 2.724, 2.919], [-4.722, 8.174, 4.816], [-3.142, 5.448, 4.817], [-1.574, 8.172, 4.816], [-1.569, 2.722, 4.82], [0.004, 5.448, 4.816], [-0.004, 0.001, 4.817], [1.573, 2.725, 4.816], [-6.297, 9.083, 5.384], [-4.718, 6.357, 5.373], [-3.149, 9.082, 5.381], [-3.141, 3.63, 5.383], [-1.567, 6.355, 5.379], [3.142, 3.631, 5.395], [0.004, 3.632, 5.39], [-4.723, 6.357, 7.334], [1.555, 0.913, 7.35], [0.017, 3.635, 7.359], [-3.132, 3.63, 7.348], [-3.157, 9.083, 7.349], [-1.558, 6.355, 7.345], [3.14, 3.626, 7.369], [-3.142, 5.452, 7.976], [-4.737, 8.172, 7.986], [-1.579, 8.175, 7.985], [-1.554, 2.726, 8.011], [0.017, 5.45, 8.017], [4.712, 2.722, 8.022], [1.571, 2.716, 8.047], [-4.779, 8.157, 9.875], [-1.532, 2.736, 9.901], [-3.129, 5.468, 9.862], [-1.59, 8.176, 9.88], [-3.176, 10.886, 9.932], [0.043, 5.475, 9.926], [1.574, 2.701, 9.966], [-1.567, 6.367, 10.402], [-4.717, 6.347, 10.406], [-3.208, 9.044, 10.409], [-3.077, 3.67, 10.443], [3.134, 3.646, 10.48], [-6.313, 9.049, 10.533], [0.03, 3.655, 10.535], [-1.423, 6.455, 12.467], [-4.852, 6.219, 12.474], [-3.146, 8.842, 12.45], [-3.034, 3.845, 12.528], [3.254, 3.731, 12.615], [0.183, 4.152, 12.588], [-6.58, 8.524, 12.619], [-1.281, 2.856, 13.479], [0.585, 2.194, 14.722], [-3.188, 6.353, 14.898], [0.139, 6.686, 14.955], [-1.743, 8.719, 14.936], [2.062, 4.619, 14.987], [-5.102, 8.346, 14.929], [4.085, 2.489, 14.973], [-1.329, 4.373, 15.054], [2.332, 2.392, 17.269], [-6.844, 8.197, 17.305], [0.403, 4.427, 17.339], [-0.979, 2.019, 17.305], [-1.518, 6.502, 17.308], [-2.923, 4.1, 17.355], [-3.504, 8.566, 17.275], [-4.862, 6.165, 17.297], [0.684, 2.213, 19.665], [4.019, 2.556, 19.695], [-1.222, 4.297, 19.701], [2.083, 4.61, 19.686], [-3.202, 6.314, 19.663], [0.177, 6.677, 19.716], [-5.22, 8.326, 19.661], [-1.843, 8.662, 19.653]]}}, {"contact_face": "(211)", "contact_strains_percent": [0.9, -4.8], "area_angstrom2": 25.7, "formula": "Al12Ga14N29Ta18", "electron_barrier_eV": 1.7, "hole_barrier_eV": 2.48, "interface_energy_J_per_m2": -0.08, "rough_electron_barrier_at_the_opposite_face_eV": 0.55, "depth_of_the_deepest_atom_whose_bonding_differs_from_the_bulks_angstrom": 5.1, "k_mesh": [6, 6, 1], "largest_force_eV_per_angstrom": 0.084, "relaxation_settled": true, "thickest_mixed_layer_angstrom": 2.3, "contact_atoms": 18, "contact_atoms_over_3.6_angstrom_from_the_semiconductors": 6, "structure_from_the_learned_potential": {"lattice_angstrom": [[4.718, 2.724, 0.0], [-4.718, 2.724, 0.0], [-1.859, -0.26, 35.906]], "species": ["Ta", "Ta", "Ta", "Ta", "N", "Ta", "Ta", "N", "Ta", "N", "N", "N", "Ga", "Ga", "N", "Ga", "Al", "Al", "Al", "N", "N", "N", "Ga", "Ga", "Ga", "N", "N", "N", "Al", "Al", "Al", "N", "N", "N", "Ga", "Ga", "Ga", "N", "N", "N", "Al", "Al", "Al", "N", "N", "N", "Ga", "Ga", "Ga", "N", "N", "N", "Al", "Al", "Al", "N", "N", "N", "Ga", "Ga", "Ta", "N", "N", "Ta", "Ta", "Ta", "Ta", "Ta", "Ta", "Ta", "Ta", "Ta", "Ta"], "cartesian_positions_angstrom": [[2.142, 2.238, -14.517], [-0.264, 0.846, -14.225], [-2.352, 2.55, -13.14], [0.078, 3.61, -13.015], [1.095, 1.586, -12.717], [2.35, 2.802, -11.49], [0.466, 0.299, -11.104], [0.562, 3.751, -10.872], [-1.213, 2.935, -10.423], [3.515, 3.728, -9.922], [1.883, 1.216, -9.843], [-1.632, 2.717, -7.261], [3.146, 3.616, -7.994], [1.583, 1.084, -7.917], [0.032, 5.473, -7.309], [0.056, 3.586, -7.984], [-1.581, 2.72, -5.393], [0.004, 0.003, -5.414], [1.576, 2.724, -5.312], [-3.149, 3.632, -4.832], [-1.568, 0.903, -4.84], [-0.001, 3.635, -4.849], [-3.145, 3.632, -2.846], [-1.573, 0.908, -2.846], [0.0, 3.632, -2.846], [-1.573, 2.724, -2.178], [0.0, 0.0, -2.178], [1.573, 2.724, -2.178], [-1.573, 2.724, -0.286], [0.0, 0.0, -0.286], [1.573, 2.724, -0.286], [-3.145, 3.632, 0.286], [-1.573, 0.908, 0.286], [0.0, 3.632, 0.286], [-3.145, 3.632, 2.252], [-1.573, 0.908, 2.252], [0.0, 3.632, 2.252], [-1.573, 2.724, 2.919], [0.0, 0.0, 2.919], [1.573, 2.724, 2.919], [-1.571, 2.728, 4.808], [0.004, -0.001, 4.808], [1.571, 2.723, 4.806], [-3.145, 3.633, 5.399], [-1.574, 0.907, 5.377], [0.001, 3.631, 5.399], [3.141, 3.63, 7.316], [1.573, 0.913, 7.356], [0.003, 3.632, 7.356], [-1.572, 2.706, 8.021], [-0.016, 0.011, 8.021], [1.586, 2.733, 8.043], [-1.566, 2.68, 9.889], [-0.035, 0.029, 9.89], [1.605, 2.744, 9.926], [-3.141, 3.623, 10.414], [-0.008, 3.642, 10.414], [-1.571, 0.909, 10.659], [-3.079, 3.432, 12.319], [-0.145, 3.792, 12.32], [-1.531, 0.929, 12.966], [2.018, 2.978, 14.405], [-0.374, 1.599, 14.424], [0.763, 4.95, 14.505], [-1.624, 3.637, 14.507], [0.833, 2.297, 15.931], [-1.522, 0.936, 16.043], [-0.974, 3.956, 17.38], [-3.349, 2.624, 17.374], [-0.596, 1.469, 18.732], [1.765, 2.836, 18.75], [-0.261, 4.42, 20.106], [-2.59, 3.019, 20.099]]}, "structure_relaxed_in_r2scan": {"lattice_angstrom": [[4.718, 2.724, 0.0], [-4.718, 2.724, 0.0], [-1.839, -0.296, 35.97]], "species": ["Ta", "Ta", "Ta", "Ta", "N", "Ta", "Ta", "N", "Ta", "N", "N", "N", "Ga", "Ga", "N", "Ga", "Al", "Al", "Al", "N", "N", "N", "Ga", "Ga", "Ga", "N", "N", "N", "Al", "Al", "Al", "N", "N", "N", "Ga", "Ga", "Ga", "N", "N", "N", "Al", "Al", "Al", "N", "N", "N", "Ga", "Ga", "Ga", "N", "N", "N", "Al", "Al", "Al", "N", "N", "N", "Ga", "Ga", "Ta", "N", "N", "Ta", "Ta", "Ta", "Ta", "Ta", "Ta", "Ta", "Ta", "Ta", "Ta"], "cartesian_positions_angstrom": [[2.115, 2.27, -14.608], [-0.29, 0.896, -14.322], [-2.372, 2.526, -13.196], [0.022, 3.674, -13.106], [1.068, 1.62, -12.799], [2.256, 2.884, -11.571], [0.433, 0.323, -11.195], [0.461, 3.759, -10.968], [-1.295, 2.9, -10.512], [3.483, 3.704, -9.949], [1.814, 1.2, -9.896], [-1.687, 2.716, -7.239], [3.145, 3.648, -8.013], [1.579, 1.164, -7.937], [0.031, 5.531, -7.298], [-0.1, 3.69, -8.137], [-1.582, 2.712, -5.398], [0.016, 0.004, -5.426], [1.592, 2.71, -5.339], [-3.142, 3.632, -4.79], [-1.564, 0.894, -4.807], [0.014, 3.625, -4.838], [-3.145, 3.632, -2.846], [-1.573, 0.908, -2.846], [0.0, 3.632, -2.846], [-1.573, 2.724, -2.178], [0.0, 0.0, -2.178], [1.573, 2.724, -2.178], [-1.573, 2.724, -0.286], [0.0, 0.0, -0.286], [1.573, 2.724, -0.286], [-3.145, 3.632, 0.286], [-1.573, 0.908, 0.286], [0.0, 3.632, 0.286], [-3.145, 3.632, 2.252], [-1.573, 0.908, 2.252], [0.0, 3.632, 2.252], [-1.573, 2.724, 2.919], [0.0, 0.0, 2.919], [1.573, 2.724, 2.919], [-1.572, 2.728, 4.819], [0.003, -0.002, 4.819], [1.57, 2.722, 4.817], [-3.145, 3.633, 5.392], [-1.574, 0.907, 5.368], [0.001, 3.632, 5.392], [3.141, 3.63, 7.323], [1.574, 0.911, 7.37], [0.003, 3.632, 7.37], [-1.571, 2.704, 8.001], [-0.017, 0.012, 8.001], [1.588, 2.733, 8.02], [-1.568, 2.685, 9.899], [-0.031, 0.024, 9.9], [1.601, 2.741, 9.931], [-3.139, 3.621, 10.377], [-0.007, 3.643, 10.377], [-1.572, 0.909, 10.641], [-3.097, 3.498, 12.301], [-0.105, 3.737, 12.3], [-1.549, 0.926, 12.949], [1.995, 2.98, 14.376], [-0.377, 1.604, 14.388], [0.764, 4.968, 14.466], [-1.607, 3.64, 14.467], [0.818, 2.3, 15.894], [-1.535, 0.938, 16.006], [-1.008, 3.947, 17.345], [-3.379, 2.62, 17.317], [-0.594, 1.473, 18.679], [1.764, 2.849, 18.728], [-0.232, 4.42, 20.081], [-2.577, 3.039, 20.057]]}}, {"contact_face": "(110)", "contact_strains_percent": [-2.9, -4.8], "area_angstrom2": 42.8, "formula": "Al25Ga20N51Ta35", "electron_barrier_eV": 0.96, "hole_barrier_eV": 3.22, "interface_energy_J_per_m2": -0.15, "rough_electron_barrier_at_the_opposite_face_eV": 1.74, "k_mesh": [6, 4, 1], "largest_force_eV_per_angstrom": 0.06, "relaxation_settled": true, "thickest_mixed_layer_angstrom": 0.4, "contact_atoms": 35, "contact_atoms_over_3.6_angstrom_from_the_semiconductors": 19, "structure_from_the_learned_potential": {"lattice_angstrom": [[4.718, 2.724, 0.0], [-6.291, 5.448, 0.0], [-1.57, 2.312, 38.26]], "species": ["Ta", "Ta", "Ta", "Ta", "Ta", "Ta", "Ta", "Ta", "Ta", "Ta", "Ta", "N", "N", "N", "N", "N", "Al", "Al", "Al", "Al", "Al", "N", "N", "N", "N", "N", "Ga", "Ga", "Ga", "Ga", "Ga", "N", "N", "N", "N", "N", "Al", "Al", "Al", "Al", "Al", "N", "N", "N", "N", "N", "Ga", "Ga", "Ga", "Ga", "Ga", "N", "N", "N", "N", "N", "Al", "Al", "Al", "Al", "Al", "N", "N", "N", "N", "N", "Ga", "Ga", "Ga", "Ga", "Ga", "N", "N", "N", "N", "N", "Al", "Al", "Al", "Al", "Al", "N", "N", "N", "N", "N", "Ga", "Ga", "Ga", "Ga", "Ga", "N", "N", "N", "N", "N", "Al", "Al", "Al", "Al", "Al", "N", "N", "N", "N", "N", "Ta", "Ta", "Ta", "Ta", "Ta", "Ta", "N", "Ta", "Ta", "Ta", "Ta", "Ta", "Ta", "Ta", "Ta", "Ta", "Ta", "Ta", "Ta", "Ta", "Ta", "Ta", "Ta", "Ta", "Ta"], "cartesian_positions_angstrom": [[-3.076, 6.561, -15.972], [-0.842, 4.969, -15.938], [-5.497, 5.346, -15.927], [1.049, 2.966, -15.885], [-1.326, 1.585, -15.826], [-3.22, 3.576, -15.817], [1.556, 4.542, -13.469], [-4.683, 4.457, -13.4], [0.029, 1.81, -13.348], [3.158, 1.92, -13.345], [-1.643, 4.475, -13.35], [-3.168, 5.497, -12.416], [-0.053, 5.417, -12.373], [-1.544, 2.695, -12.369], [-6.259, 5.437, -12.357], [1.597, 2.722, -12.335], [-3.15, 5.455, -10.478], [-0.006, 5.439, -10.467], [-1.568, 2.717, -10.455], [-6.283, 5.444, -10.444], [1.58, 2.727, -10.437], [-3.148, 3.633, -9.923], [-1.577, 6.35, -9.908], [0.001, 3.628, -9.897], [1.577, 0.906, -9.898], [3.153, 3.63, -9.892], [-3.146, 3.632, -7.938], [-1.574, 6.352, -7.93], [0.0, 3.632, -7.924], [-4.715, 6.353, -7.923], [3.148, 3.632, -7.919], [0.002, 5.449, -7.283], [-1.576, 2.726, -7.281], [-6.289, 5.444, -7.279], [-3.144, 5.444, -7.28], [1.573, 2.722, -7.279], [-3.143, 5.446, -5.377], [-1.573, 2.724, -5.377], [0.002, 5.448, -5.378], [0.002, -0.002, -5.376], [1.574, 2.723, -5.376], [-4.717, 6.354, -4.814], [-3.145, 3.63, -4.813], [-1.572, 6.354, -4.814], [3.146, 3.631, -4.814], [0.0, 3.631, -4.814], [-4.718, 6.356, -2.846], [-3.145, 3.632, -2.846], [-1.573, 6.356, -2.846], [3.145, 3.632, -2.846], [0.0, 3.632, -2.846], [-3.145, 5.448, -2.178], [-1.573, 2.724, -2.178], [0.0, 5.448, -2.178], [0.0, 0.0, -2.178], [1.573, 2.724, -2.178], [-3.145, 5.448, -0.286], [-1.573, 2.724, -0.286], [0.0, 5.448, -0.286], [0.0, 0.0, -0.286], [1.573, 2.724, -0.286], [-4.718, 6.356, 0.286], [-3.145, 3.632, 0.286], [-1.573, 6.356, 0.286], [3.145, 3.632, 0.286], [0.0, 3.632, 0.286], [-4.718, 6.356, 2.252], [-3.145, 3.632, 2.252], [-1.573, 6.356, 2.252], [3.145, 3.632, 2.252], [0.0, 3.632, 2.252], [-3.145, 5.448, 2.919], [-1.573, 2.724, 2.919], [0.0, 5.448, 2.919], [0.0, 0.0, 2.919], [1.573, 2.724, 2.919], [-3.146, 5.449, 4.802], [-1.571, 2.724, 4.796], [0.004, 5.447, 4.798], [0.002, 0.004, 4.8], [1.574, 2.723, 4.798], [-4.721, 6.361, 5.406], [-3.14, 3.627, 5.398], [-1.569, 6.358, 5.38], [3.141, 3.635, 5.402], [-0.0, 3.627, 5.401], [-1.576, 6.359, 7.312], [0.001, 3.624, 7.339], [3.136, 3.637, 7.343], [-3.13, 3.631, 7.339], [1.568, 0.916, 7.356], [-3.136, 5.451, 7.999], [-0.004, 5.442, 8.01], [4.697, 2.72, 8.028], [-1.555, 2.717, 8.078], [1.569, 2.744, 8.077], [0.026, 5.498, 9.845], [-3.113, 5.443, 9.86], [-1.582, 8.147, 9.879], [-1.597, 2.748, 9.942], [1.573, 2.709, 9.941], [-4.719, 6.312, 10.379], [-3.152, 3.663, 10.448], [-1.567, 6.336, 10.54], [3.146, 3.619, 10.666], [0.016, 3.657, 10.68], [-4.764, 6.161, 12.424], [-0.625, 5.025, 12.466], [-0.698, 2.126, 12.569], [-2.353, 7.255, 12.578], [-2.995, 3.836, 12.617], [1.67, 3.575, 12.651], [-0.3, 6.96, 12.905], [-0.317, 6.936, 14.957], [-0.628, 3.74, 15.012], [-2.675, 5.593, 15.041], [1.541, 1.982, 15.04], [1.76, 5.058, 15.067], [3.896, 3.339, 15.062], [-0.467, 5.336, 17.488], [1.652, 3.535, 17.485], [-2.528, 7.171, 17.477], [-2.831, 3.982, 17.479], [-0.711, 2.179, 17.488], [-4.89, 5.813, 17.487], [-0.599, 3.76, 19.927], [1.531, 1.955, 19.914], [-2.679, 5.576, 19.939], [1.768, 5.119, 19.916], [3.897, 3.311, 19.902], [-0.309, 6.932, 19.945]]}, "structure_relaxed_in_r2scan": {"lattice_angstrom": [[4.718, 2.724, 0.0], [-6.291, 5.448, 0.0], [-1.458, 2.303, 38.307]], "species": ["Ta", "Ta", "Ta", "Ta", "Ta", "Ta", "Ta", "Ta", "Ta", "Ta", "Ta", "N", "N", "N", "N", "N", "Al", "Al", "Al", "Al", "Al", "N", "N", "N", "N", "N", "Ga", "Ga", "Ga", "Ga", "Ga", "N", "N", "N", "N", "N", "Al", "Al", "Al", "Al", "Al", "N", "N", "N", "N", "N", "Ga", "Ga", "Ga", "Ga", "Ga", "N", "N", "N", "N", "N", "Al", "Al", "Al", "Al", "Al", "N", "N", "N", "N", "N", "Ga", "Ga", "Ga", "Ga", "Ga", "N", "N", "N", "N", "N", "Al", "Al", "Al", "Al", "Al", "N", "N", "N", "N", "N", "Ga", "Ga", "Ga", "Ga", "Ga", "N", "N", "N", "N", "N", "Al", "Al", "Al", "Al", "Al", "N", "N", "N", "N", "N", "Ta", "Ta", "Ta", "Ta", "Ta", "Ta", "N", "Ta", "Ta", "Ta", "Ta", "Ta", "Ta", "Ta", "Ta", "Ta", "Ta", "Ta", "Ta", "Ta", "Ta", "Ta", "Ta", "Ta", "Ta"], "cartesian_positions_angstrom": [[-3.216, 6.511, -16.009], [-0.908, 4.934, -15.951], [-5.622, 5.262, -15.883], [1.008, 2.952, -15.884], [-1.389, 1.591, -15.821], [-3.286, 3.554, -15.8], [1.534, 4.531, -13.472], [-4.696, 4.492, -13.362], [0.02, 1.789, -13.368], [3.149, 1.935, -13.45], [-1.637, 4.451, -13.381], [-3.146, 5.496, -12.421], [-0.062, 5.413, -12.366], [-1.548, 2.691, -12.357], [-6.263, 5.435, -12.337], [1.602, 2.735, -12.343], [-3.144, 5.461, -10.499], [-0.006, 5.441, -10.477], [-1.563, 2.722, -10.466], [-6.284, 5.447, -10.452], [1.585, 2.728, -10.464], [-3.145, 3.638, -9.922], [-1.575, 6.353, -9.897], [0.007, 3.631, -9.891], [1.581, 0.91, -9.895], [3.155, 3.635, -9.884], [-3.143, 3.636, -7.953], [-1.572, 6.354, -7.939], [0.005, 3.633, -7.936], [-4.711, 6.356, -7.938], [3.15, 3.634, -7.931], [0.006, 5.451, -7.276], [-1.572, 2.729, -7.275], [-6.285, 5.447, -7.272], [-3.141, 5.446, -7.272], [1.577, 2.723, -7.27], [-3.143, 5.447, -5.382], [-1.572, 2.726, -5.384], [0.004, 5.45, -5.384], [0.003, -0.0, -5.382], [1.575, 2.724, -5.381], [-4.715, 6.356, -4.803], [-3.143, 3.632, -4.803], [-1.57, 6.356, -4.804], [3.148, 3.633, -4.805], [0.002, 3.633, -4.805], [-4.718, 6.356, -2.846], [-3.145, 3.632, -2.846], [-1.573, 6.356, -2.846], [3.145, 3.632, -2.846], [0.0, 3.632, -2.846], [-3.145, 5.448, -2.178], [-1.573, 2.724, -2.178], [0.0, 5.448, -2.178], [0.0, 0.0, -2.178], [1.573, 2.724, -2.178], [-3.145, 5.448, -0.286], [-1.573, 2.724, -0.286], [0.0, 5.448, -0.286], [0.0, 0.0, -0.286], [1.573, 2.724, -0.286], [-4.718, 6.356, 0.286], [-3.145, 3.632, 0.286], [-1.573, 6.356, 0.286], [3.145, 3.632, 0.286], [0.0, 3.632, 0.286], [-4.718, 6.356, 2.252], [-3.145, 3.632, 2.252], [-1.573, 6.356, 2.252], [3.145, 3.632, 2.252], [0.0, 3.632, 2.252], [-3.145, 5.448, 2.919], [-1.573, 2.724, 2.919], [0.0, 5.448, 2.919], [0.0, 0.0, 2.919], [1.573, 2.724, 2.919], [-3.152, 5.453, 4.812], [-1.576, 2.726, 4.806], [-0.001, 5.452, 4.808], [-0.003, 0.008, 4.81], [1.57, 2.725, 4.81], [-4.726, 6.363, 5.402], [-3.144, 3.634, 5.386], [-1.575, 6.363, 5.376], [3.138, 3.638, 5.395], [-0.003, 3.633, 5.386], [-1.589, 6.367, 7.327], [-0.001, 3.63, 7.339], [3.135, 3.645, 7.354], [-3.134, 3.641, 7.344], [1.558, 0.915, 7.374], [-3.147, 5.455, 7.989], [-0.008, 5.451, 7.974], [4.688, 2.722, 8.023], [-1.56, 2.734, 8.041], [1.566, 2.746, 8.042], [0.023, 5.514, 9.829], [-3.13, 5.431, 9.892], [-1.608, 8.141, 9.921], [-1.607, 2.77, 9.942], [1.584, 2.714, 9.934], [-4.737, 6.32, 10.364], [-3.162, 3.652, 10.426], [-1.58, 6.314, 10.514], [3.138, 3.676, 10.604], [0.038, 3.669, 10.638], [-4.754, 6.1, 12.423], [-0.527, 4.924, 12.444], [-0.672, 2.044, 12.542], [-2.325, 7.089, 12.695], [-2.931, 3.843, 12.709], [1.728, 3.487, 12.654], [-0.251, 6.878, 12.836], [-0.273, 6.877, 14.947], [-0.572, 3.668, 15.034], [-2.632, 5.517, 15.082], [1.589, 1.907, 15.072], [1.813, 5.013, 15.077], [3.94, 3.277, 15.073], [-0.417, 5.278, 17.499], [1.697, 3.478, 17.485], [-2.497, 7.12, 17.497], [-2.789, 3.934, 17.484], [-0.678, 2.132, 17.492], [-4.862, 5.761, 17.5], [-0.576, 3.718, 19.96], [1.558, 1.908, 19.958], [-2.645, 5.538, 19.959], [1.798, 5.068, 19.896], [3.914, 3.279, 19.93], [-0.28, 6.893, 19.984]]}}], "notes_on_the_results": {"notes": ["in cells 1, 2, 3 and 4 the two interfaces together hold much more N than the semiconductor's formula gives, as the search could add and remove atoms; a real contact with less N to draw on could have another barrier", "in 2 of its 4 cells the two crystals have mixed, so the interface isn't abrupt: the barrier there is that of the mixed layer found, and not of the contact's own crystal and face, and the interface energy includes the heat of that reaction, as far as this thin cell and short search let it go", "the search could add or remove atoms at the chemical potentials given, as if from a reservoir, and the interface energy includes what that gained; had the two crystals been their only source, with pure elements left over or the alloy's proportions shifted, the same cells would give 0.61 J/m², or less if those elements reacted in turn"]}, "run_times": ["structure search with the learned potential PET-MAD, 5 runs (69 to 190 atoms): 263 to 550 s each on 16 vCPUs (Intel Xeon).", "r²SCAN relaxation in our DFT code, 4 runs (73 to 190 atoms): 152 to 685 s each on 16 vCPUs (AMD EPYC).", "r²SCAN single point in our DFT code (190 atoms): 1,463 s on 16 vCPUs (AMD EPYC).", "r²SCAN single point in our DFT code, 3 runs (73 to 167 atoms): 143 to 222 s each on 16 vCPUs (Intel Xeon)."]}